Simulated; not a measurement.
{"formula": "Ag2CrSe2F", "space_group": "Pmmn", "property": "phonon spectrum", "method": {"name": "harmonic phonons by finite displacements in r²SCAN", "program": "Our DFT code for the forces and phonopy 4.13 for the interpolation, with our own scripts for the force constants and sums", "known_error": "In our tests of r²SCAN, 11 of 136 crystals with a measured structure had an imaginary mode, and in 7 crystals whose lowest mode was at 20i to 73i cm⁻¹, VASP's lay within 9 cm⁻¹ of it."}, "notes": ["The force constants are from frozen waves at 8 distinct wavevectors, on a superlattice that is at least 7 Å across. The softest waves were calculated again with more k-points.", "The electrons are smeared by 0.15 eV, which weakens any anomaly that comes from the Fermi surface.", "The zone's boundary is listed only where a wave doubles the cell.", "The k-points can move a metal's low modes far: in our tests a denser mesh raised one by half in one metal, and made a large imaginary one real in another.", "The dispersion's lines are in the reciprocal axes of the conventional cell, and run from Γ up to the wave that doubles the primitive cell. A point with * is interpolated, which is least sure for the lowest branches, and can make a real mode imaginary. On a superlattice under 10 Å across, a low mode with * can be off by half or more, as one was in our test of HfVGe.", "A negative frequency is an imaginary one.", "Wavevectors q are in the reciprocal axes of the conventional cell.", "The remaining notes are on the crystal's structure and ground state.", "r²SCAN can give a metal moments that are too large, or that the real one lacks, and can choose the wrong order."], "caution": "Some of these results are doubtful; see the notes after them.", "structure": {"origin_choice": 2, "cell": {"a": 3.697, "b": 4.971, "c": 11.994}, "sites": [["Ag", "2a", 0.25, 0.25, 0.0869], ["Ag", "2a", 0.25, 0.25, 0.8107], ["Cr", "2a", 0.25, 0.25, 0.4089], ["Se", "2b", 0.25, 0.75, 0.4458], ["Se", "2b", 0.25, 0.75, 0.7394], ["F", "2b", 0.25, 0.75, 0.0431]], "relaxed_in": "r²SCAN", "starting_structure": "a calculated one, made by putting other elements into a structure from the Materials Project or the Crystallography Open Database and relaxing it with the learned potential PET-OMat"}, "values": {"has_imaginary_modes": true, "most_imaginary_frequency_cm-1": -37, "most_imaginary_at": "Γ", "highest_frequency_cm-1": 271, "optical_frequencies_at_gamma_cm-1": [-37, 7, 22, 23, 46, 52, 52, 53, 65, 70, 77, 90, 91, 127, 132, 136, 148, 149, 166, 172, 175, 177, 181, 195, 196, 198, 217, 226, 233, 253, 253, 270, 271], "frequencies_at_zone_boundary_cm-1": {"q = (0, 0, 1/2)": [-36, -20, 15, 16, 23, 26, 44, 46, 46, 50, 53, 53, 57, 80, 84, 108, 124, 131, 137, 143, 157, 166, 170, 174, 175, 185, 196, 196, 198, 224, 235, 240, 253, 253, 270, 270], "q = (1/2, 0, 0)": [21, 21, 23, 23, 30, 30, 52, 52, 65, 65, 87, 87, 108, 108, 118, 118, 132, 132, 149, 149, 167, 167, 170, 170, 178, 178, 194, 194, 224, 224, 236, 236, 249, 249, 251, 251], "q = (1/2, 0, 1/2)": [21, 21, 22, 22, 30, 30, 51, 51, 65, 65, 87, 87, 110, 110, 118, 118, 127, 127, 150, 150, 169, 169, 170, 170, 178, 178, 192, 192, 224, 224, 236, 236, 249, 249, 251, 251], "q = (1/2, 1/2, 1/2)": [23, 23, 43, 43, 48, 48, 59, 59, 87, 87, 102, 102, 115, 115, 131, 131, 139, 139, 147, 147, 151, 151, 168, 168, 194, 194, 209, 209, 227, 227, 235, 235, 242, 242, 266, 266], "q = (1/2, 1/2, 0)": [23, 23, 43, 43, 48, 48, 59, 59, 87, 87, 102, 102, 117, 117, 131, 131, 136, 136, 146, 146, 154, 154, 167, 167, 194, 194, 209, 209, 228, 228, 235, 235, 242, 242, 266, 266], "q = (0, 1/2, 0)": [24, 24, 37, 37, 51, 51, 53, 53, 67, 67, 71, 71, 104, 104, 112, 112, 132, 132, 145, 145, 155, 155, 177, 177, 186, 186, 199, 199, 224, 224, 238, 238, 245, 245, 267, 267], "q = (0, 1/2, 1/2)": [24, 24, 33, 33, 52, 52, 53, 53, 66, 66, 74, 74, 104, 104, 114, 114, 132, 132, 137, 137, 161, 161, 176, 176, 186, 186, 199, 199, 225, 225, 238, 238, 244, 244, 267, 267]}, "dispersion_cm-1": {"(ζ, 0, 0)": {"ζ = 0": [-37, 0, 0, 0, 7, 22, 23, 46, 52, 52, 53, 65, 70, 77, 90, 91, 127, 132, 136, 148, 149, 166, 172, 175, 177, 181, 195, 196, 198, 217, 226, 233, 253, 253, 270, 271], "ζ = 1/4*": [-26, 14, 25, 25, 31, 47, 48, 53, 61, 61, 68, 76, 85, 86, 103, 118, 130, 144, 146, 148, 155, 157, 162, 173, 180, 189, 191, 202, 205, 214, 237, 243, 251, 251, 253, 253], "ζ = 1/2": [21, 21, 23, 23, 30, 30, 52, 52, 65, 65, 87, 87, 108, 108, 118, 118, 132, 132, 149, 149, 167, 167, 170, 170, 178, 178, 194, 194, 224, 224, 236, 236, 249, 249, 251, 251]}, "(0, ζ, 0)": {"ζ = 0": [-37, 0, 0, 0, 7, 22, 23, 46, 52, 52, 53, 65, 70, 77, 90, 91, 127, 132, 136, 148, 149, 166, 172, 175, 177, 181, 195, 196, 198, 217, 226, 233, 253, 253, 270, 271], "ζ = 1/4*": [8, 19, 24, 35, 37, 43, 43, 49, 59, 65, 69, 71, 87, 92, 102, 111, 126, 132, 134, 142, 151, 170, 170, 173, 178, 187, 193, 197, 211, 222, 231, 236, 244, 255, 269, 270], "ζ = 1/2": [24, 24, 37, 37, 51, 51, 53, 53, 67, 67, 71, 71, 104, 104, 112, 112, 132, 132, 145, 145, 155, 155, 177, 177, 186, 186, 199, 199, 224, 224, 238, 238, 245, 245, 267, 267]}, "(0, 0, ζ)": {"ζ = 0": [-37, 0, 0, 0, 7, 22, 23, 46, 52, 52, 53, 65, 70, 77, 90, 91, 127, 132, 136, 148, 149, 166, 172, 175, 177, 181, 195, 196, 198, 217, 226, 233, 253, 253, 270, 271], "ζ = 1/4*": [-37, -17, 8, 20, 21, 23, 25, 46, 47, 53, 56, 58, 67, 77, 84, 102, 126, 131, 136, 145, 154, 166, 173, 174, 175, 184, 195, 196, 198, 225, 228, 234, 253, 253, 270, 271], "ζ = 1/2": [-36, -20, 15, 16, 23, 26, 44, 46, 46, 50, 53, 53, 57, 80, 84, 108, 124, 131, 137, 143, 157, 166, 170, 174, 175, 185, 196, 196, 198, 224, 235, 240, 253, 253, 270, 270]}}, "density_of_states": {"bin_width_cm-1": 20, "percent_of_modes": [1, 9, 11, 7, 7, 6, 7, 10, 9, 7, 4, 8, 9, 3], "percent_imaginary": 0.8}, "mean_frequency_cm-1": null, "zero_point_energy_meV_per_atom": null, "vibrational_entropy_J_per_K_mol_atoms": null, "isochoric_heat_capacity_J_per_K_mol_atoms": null}, "ground_state": {"method": "r²SCAN", "program": "our DFT code", "energy_above_hull_meV_per_atom": 224, "magnetic_order": "ferromagnetic", "kind_of_order_is_decided_in_this_method": false}, "notes_on_the_results": {"notes": ["There are imaginary modes at 2 of the 8 wavevectors that were calculated. The lowest calculated mode is 37i cm⁻¹ at Γ. It has 71% of its kinetic energy on Ag, 16% on F and 12% on Se, and moves the atoms mostly along b. F moves furthest. So in r²SCAN the crystal would distort at 0 K, but that functional can invent such a mode in a magnetic metal. In our test it gave a stable ferromagnet (hcp Co) a mode of about 250i cm⁻¹ in two codes, where PBEsol has a real one at 266 cm⁻¹.", "The sums over the modes don't count as values, since they need every mode to be real. With every imaginary mode, which is 0.8% of all, taken as a real one of the same size, the sums over the zone give a mean frequency of 137 cm⁻¹, a zero-point energy of 25.6 meV per atom, and at 298 K an entropy of 41.2 and a heat capacity of 23.8 J/(K·mol of atoms).", "It's calculated as a metal, without LO–TO splitting, so if the real crystal has a gap, the top of each band of modes may be too low.", "The forces are those of its calculated ferromagnetic order at 0 K.", "The remaining notes are on the crystal's structure and ground state.", "The magnetic order is undecided, since the lowest states are too close to rank with confidence.", "The ground state's bands, in r²SCAN, touch or overlap only slightly, and that functional can close a real gap."]}, "run_times": {"this_property": ["Our DFT code, r²SCAN single point, 94 runs (spin-polarised): from 23 s (12 atoms, 288 k-points) to 8.6 min (24 atoms, 384 k-points) on 16 vCPUs (AMD EPYC), summing to 5.8 h.", "phonopy, phonon spectrum and thermal properties from given force constants (12 atoms): 2 s on 4 vCPUs (AMD EPYC).", "phonopy, phonon density of states from given force constants (12 atoms): 2 s on 4 vCPUs (AMD EPYC).", "phonopy, phonon dispersion from given force constants (12 atoms): 2 s on 4 vCPUs (AMD EPYC).", "Together these used 93 vCPU-hours."]}}